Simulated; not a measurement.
{"formula": "Mg2SiSe4", "space_group": "I-42m", "property": "electronic permittivity and Born charges", "method": {"name": "HSE06 perturbation theory, with the ions held, on the structure from r²SCAN+rVV10", "program": "dft", "known_error": "In our tests of HSE06 on 19 crystals without moments, the electronic permittivity was typically 2% from the measured one, and at worst 35% too low."}, "notes": ["The indices and the reflectance, at normal incidence, hold well below the gap and above the vibrations, and the polarisability is by Clausius and Mossotti's relation. A single permittivity is a mean over directions, and the single index and the reflectance follow from the mean electronic permittivity. The principal indices are listed lowest first, and the birefringence is their spread.", "Tensors have x along a and y in the plane of a and b, and a Born tensor is that of the atom at its site's listed position, with a row for each direction of the field.", "The structure's stability wasn't tested in HSE06.", "The remaining notes are on the crystal's structure and ground state.", "The gap in r²SCAN+rVV10 is typically 20 to 30% too narrow, by our tests."], "caution": "Some of these results are doubtful; see the notes after them.", "structure": {"cell": {"a": 6.131, "c": 9.887}, "sites": [["Mg", "4d", 0, 0.5, 0.25], ["Si", "2a", 0, 0, 0], ["Se", "8i", 0.2298, 0.2298, 0.1111]], "relaxed_in": "r²SCAN+rVV10", "starting_structure": "a calculated one from the Alexandria database"}, "values": {"electronic_permittivity": 4.59, "refractive_index": 2.14, "principal_refractive_indices": [2.142, 2.142, 2.143], "birefringence": 0.001, "reflectance_below_the_gap": 0.132, "electronic_polarisability_Å3_per_formula_unit": 24.2, "electronic_permittivity_tensor": [[4.59, 0, 0], [0, 4.59, 0], [0, 0, 4.59]], "born_charges_e": [{"site": "Mg", "mean": 2.05, "tensor": [[2.04, 0.45, 0], [-0.45, 2.04, 0], [0, 0, 2.06]]}, {"site": "Si", "mean": 2.49, "tensor": [[2.57, 0, 0], [0, 2.57, 0], [0, 0, 2.33]]}, {"site": "Se", "mean": -1.65, "tensor": [[-1.66, 0.07, -0.43], [0.07, -1.66, -0.43], [-0.44, -0.44, -1.61]]}]}, "ground_state": {"method": "r²SCAN+rVV10", "program": "dft", "energy_above_hull_meV_per_atom": 53, "magnetic_order": "none"}, "notes_on_the_results": {"notes": ["Those differ slightly, which adds to the error of any difference between the runs, and can by itself fail a check.", "The field's first k-mesh was too coarse, so HSE06's response is from a finer one.", "The remaining notes are on the crystal's structure and ground state.", "The crystal lies 53 meV per atom above another structure of this formula, one from the Materials Project in space group Pnma."]}, "run_times": {"this_property": ["HSE06 single point (7 atoms, 16 k-points): 26 s on 16 vCPUs (Intel Xeon).", "HSE06 DFPT permittivity and Born charges with their ground state (7 atoms, 16 k-points): 2.0 min on 16 vCPUs (AMD EPYC).", "r²SCAN DFPT permittivity and Born charges with their ground state (7 atoms, 16 k-points): 18 s on 4 vCPUs (AMD EPYC).", "r²SCAN DFPT permittivity and Born charges with their ground state (7 atoms, 75 k-points, further k-points of its own for the field's response): 20 s on 4 vCPUs (Intel Xeon).", "HSE06 DFPT permittivity and Born charges with their ground state (7 atoms, 75 k-points, further k-points of its own for the field's response): 27 s on 32 vCPUs (AMD EPYC).", "Together these used 55 vCPU-minutes."]}}